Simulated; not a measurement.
{"formula": "SrPd4Zn2Al", "space_group": "R-3m", "property": "plasma frequency and Fermi velocity", "method": {"name": "r²SCAN", "program": "The DFT code and BoltzTraP2 26.3.1", "known_error": "In our tests on 28 metals, its plasma frequencies missed the measured ones by 13% in the median and were mostly too high, most of all in the magnets Fe and FeSn, at 1.7 and 2.6 times the measured."}, "notes": ["BoltzTraP2 interpolated the bands from 1008 irreducible k-points. The sums over the Fermi surface are at 300 K, without spin–orbit coupling. The plasma frequency is Drude's, unscreened. All electrons are taken to have one mean free path λ, which isn't calculated. Correlations that make electrons heavier are left out."], "structure": {"cell": {"a": 4.305, "c": 26.554}, "sites": [["Sr", "3a", 0, 0, 0], ["Pd", "6c", 0, 0, 0.1343], ["Pd", "6c", 0, 0, 0.409], ["Zn", "6c", 0, 0, 0.2366], ["Al", "3b", 0, 0, 0.5]], "relaxed_in": "r²SCAN", "starting_structure": "a calculated one from the Alexandria database"}, "values": {"plasma_frequency_eV": 5.47, "rms_fermi_velocity_1e5_m_per_s": 6.57, "resistivity_times_mean_free_path_1e-16_ohm_m2": 12.1, "lowest_plasma_frequency_eV": 3.96, "highest_plasma_frequency_eV": 6.09, "resistivity_times_mean_free_path_along_best_axis_1e-16_ohm_m2": 9.5, "resistivity_times_mean_free_path_along_worst_axis_1e-16_ohm_m2": 26.4}, "ground_state": {"method": "r²SCAN", "program": "dft", "energy_above_hull_meV_per_atom": 91, "magnetic_order": "none"}, "notes_on_the_results": {"notes": ["The plasma frequency is 6.09 eV in the ab plane and 3.96 along c, with a root mean square of 5.47. On their own k-mesh, these sums have 0.47 states per eV and atom at the Fermi level.", "The resistivity times λ is 9.50 × 10⁻¹⁶ Ω m² in the ab plane and 26.4 along c, with a harmonic mean of 12.1."]}, "run_times": {"this_property": ["r²SCAN single point with band energies, 2 runs (8 atoms, 392 k-points): 14 s (bands at 66 k-points) and 23 s (bands at 144 k-points) on 4 vCPUs (AMD EPYC).", "r²SCAN single point with band energies, 5 runs (8 atoms, 392 k-points): from 8 s (bands at 438 k-points) to 20 s (bands at 1,008 k-points) on 16 vCPUs, summing to 70 s.", "BoltzTraP2, band interpolation and Boltzmann transport, 4 runs (8 atoms, 4 bands): from 11 s (66 irreducible k-points) to 14 s (1,008 irreducible k-points) on 4 vCPUs (AMD EPYC), summing to 51 s.", "Together these used 25 vCPU-minutes."]}}